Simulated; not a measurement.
{"formula": "AgNi(CO3)2", "space_group": "C2/c", "property": "surface energy and band edges", "of": {"face": "(1 1 -1)", "termination": "O, with O at 0.16 Å and Ag at 0.34 Å beneath it as cut"}, "method": {"name": "r²SCAN+U (U = 2.4 eV on Ni) on a slab, with HSE06 for the band edges that are marked so", "program": "dft", "known_error": "Magnets with a gap are untested, and on ten faces of other crystals ionisation energies were on average 0.8 eV too low in r²SCAN and 0.4 eV off in HSE06, and up to 1.7 and 1.1 too low. No slab in those tests had a U."}, "notes": ["The slab was started in the crystal's magnetic order, and no other was tried at the face.", "The band edges are the crystal's own, and leave out the face's states in the gap.", "The moments are sizes, for each element's outermost atoms, however deep those lie. Each is within a sphere whose radius is about 0.4 of its atom's shortest bond, so a change in that bond at the face changes the value by that alone.", "The cut breaks 8.8 Ag–O (2.11 to 2.33 Å) and 4.4 Ni–O (2.16 Å) bonds per nm², for the two new faces together.", "With a U, the d or f electrons at a face may have several states, and no other was sought.", "The slab is bare and stoichiometric. A learned potential (PET-OMat) chose its cut and starting positions, from which r²SCAN+U relaxed it, with its middle held. A reconstruction may have been missed.", "The remaining notes are on the crystal's structure and ground state.", "r²SCAN+U can choose the wrong magnetic order, or give one to a crystal that really has none."], "caution": "Some of these results are doubtful; see the notes after them.", "values": {"surface_energy_J_per_m2": 0.47, "ionisation_energy_eV": 6.85, "electron_affinity_eV": 6.36, "ionisation_energy_hse06_eV": 7.93, "electron_affinity_hse06_eV": 6.18, "gap_at_face_eV": 0.31, "filled_surface_states_above_valence_top_eV": 0.18, "tensile_surface_stress_averaged_over_directions_N_per_m": 1.0, "outer_atoms_move_out_from_slab_middle_A": {"O": 0.41}, "moment_within_spheres_of_topmost_atoms_μB": {"Ag": 0.22, "Ni": 1.69}, "their_moment_within_spheres_in_the_crystal_μB": {"Ag": 0.35, "Ni": 1.74}}, "structure": {"cell": {"a": 7.752, "b": 9.583, "c": 5.886, "beta": 105.93}, "sites": [["Ag", "4e", 0, 0.1214, 0.25], ["Ni", "4e", 0, 0.5891, 0.25], ["C", "8f", 0.2448, 0.1501, 0.7518], ["O", "8f", 0.1181, 0.4148, 0.1156], ["O", "8f", 0.1285, 0.0758, 0.6067], ["O", "8f", 0.2259, 0.2824, 0.7582]], "relaxed_in": "r²SCAN+U (U = 2.4 eV on Ni)", "starting_structure": "a calculated one from the Alexandria database", "slab": {"atoms": 200, "thickness_A": 23.0, "surface_cell": {"a": 8.35, "b": 11.25, "gamma": 103.6}}}, "ground_state": {"method": "r²SCAN+U", "program": "dft", "energy_above_hull_meV_per_atom": 82, "magnetic_order": "antiferromagnetic"}, "notes_on_the_results": {"notes": ["Relaxing moves O atoms by up to 1.2 Å, so the values are of a face that has rearranged, and may no longer end as it was cut.", "Another cut of this face gives 0.38 J/m².", "The remaining notes are on the crystal's structure and ground state.", "The crystal has moments on Ag, which has no U, and in our tests on such compounds the gap in r²SCAN+U was typically a third of HSE06's."]}, "run_times": {"this_property": ["The learned potential PET-OMat, first guess at the structure, which DFT may not use (40 atoms): 19 s on 4 vCPUs (AMD EPYC).", "The learned potential PET-OMat, screening and relaxations of candidate slabs, 5 runs: from 14 s (at most 96 atoms) to 20 min (at most 200 atoms, 10 faces) on 16 vCPUs (AMD EPYC), summing to 41 min.", "r²SCAN+U relaxation in a fixed cell, 8 runs (spin-polarised, cell with vacuum): from 2.5 min (80 atoms, 8 k-points, 6 steps) to 6.9 min (240 atoms, 4 k-points, 6 steps) on 16 vCPUs, summing to 38 min.", "r²SCAN+U single point, 14 runs (spin-polarised): from 22 s (40 atoms, 90 k-points) to 13 min (200 atoms, 12 k-points, cell with vacuum) on 16 vCPUs, summing to 59 min.", "r²SCAN+U single point with band energies, 6 runs (spin-polarised): from 14 s (40 atoms, 48 k-points, bands at 1 k-point) to 19 min (240 atoms, 9 k-points, bands at 14 k-points, cell with vacuum) on 16 vCPUs, summing to 41 min.", "HSE06 single point with band energies (40 atoms, 20 k-points, bands at 5 k-points, spin-polarised): 88 s on 16 vCPUs (AMD EPYC).", "HSE06 single point, 3 runs (spin-polarised, cell with vacuum): from 5.9 min (80 atoms, 6 k-points) to 11 min (120 atoms, 4 k-points) on 16 vCPUs (AMD EPYC), summing to 27 min.", "Together these used 55 vCPU-hours.", "These runs were for 4 cuts of its faces together."]}}